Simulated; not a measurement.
{"formula": "HfZrTiPd4As4", "space_group": "Pm", "property": "Bader charges", "method": {"name": "r²SCAN, with Bader's analysis of the density", "program": "our DFT code", "known_error": "In our tests on over 100 crystals, our DFT code's and VASP's mean charges of an element differed by 0.01 e in the median, and by about 0.3 e at most, in perchlorates, where our DFT code's match a calculation with all the electrons."}, "notes": ["Sites are numbered by element in the order of the structure's list, and are given only where an element's atoms differ by 0.05 e or more.", "A Bader charge is not an oxidation state: in a salt it's usually smaller, and in an alloy it also counts how the atoms share the space.", "Our own script averages the atoms' charges, and gives any maximum of the density on a bond between two like atoms of a non-metal or metalloid to those atoms.", "Electrons between the atoms, as in an electride, count as an atom's unless the density has a maximum there.", "The values leave out spin–orbit coupling."], "caution": "The crystal's structure or ground state is in some doubt; see the notes after the results.", "structure": {"cell": {"a": 6.499, "b": 3.876, "c": 7.664, "beta": 90.69}, "sites": [["Hf", "1a", 0, 0, 0], ["Zr", "1b", 0.0857, 0.5, 0.3809], ["Ti", "1a", 0.5048, 0, 0.8724], ["Pd", "1a", 0.4016, 0, 0.2582], ["Pd", "1a", 0.9081, 0, 0.6312], ["Pd", "1b", 0.1798, 0.5, 0.7526], ["Pd", "1b", 0.6935, 0.5, 0.1263], ["As", "1a", 0.328, 0, 0.576], ["As", "1a", 0.797, 0, 0.3168], ["As", "1b", 0.2947, 0.5, 0.062], ["As", "1b", 0.7613, 0.5, 0.8041]], "relaxed_in": "r²SCAN", "starting_structure": "a calculated one from the Open Quantum Materials Database"}, "values": {"mean_charges_e": {"Hf": 1.73, "Zr": 1.73, "Ti": 1.46, "Pd": -0.46, "As": -0.77}, "charges_of_unlike_sites_e": {"Pd1": -0.39, "Pd2": -0.4, "Pd3": -0.53, "Pd4": -0.52, "As1": -0.55, "As2": -0.75, "As3": -0.99, "As4": -0.77}, "mean_basin_volumes_Å3": {"Hf": 13.7, "Zr": 13.8, "Ti": 10.7, "Pd": 18.0, "As": 20.7}}, "ground_state": {"method": "r²SCAN", "program": "our DFT code", "energy_above_hull_meV_per_atom": 7, "magnetic_order": "none"}, "notes_on_the_results": {"notes": ["The remaining notes are on the crystal's structure and ground state.", "The ground state's bands, in r²SCAN, touch or overlap only slightly, and that functional can close a real gap."]}, "run_times": {"this_property": ["Our DFT code, r²SCAN single point with Bader charges (11 atoms, 448 k-points): 39 s on 16 vCPUs (AMD EPYC)."]}}